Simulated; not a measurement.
{"formula": "AgAu", "space_group": "P4/mmm", "property": "electron–phonon coupling and superconductivity", "method": {"name": "Harmonic phonons and their coupling to the electrons by linear response in r²SCAN, without spin–orbit coupling, and then the isotropic Eliashberg equations, with an assumed μ* of 0.13, the conventional value (arXiv:cond-mat/9604124), which we take at the phonons' root mean square energy", "program": "dft", "known_error": "In our tests on 39 superconductors it gave 0.3 to 5.5 times the measured transition temperature, and typically 1.3 times, on 20 its λ was typically 1.5 times the value inferred from experiment, and a few metals that hardly superconduct, or don't, got transitions of up to 12 K."}, "notes": ["The mesh of phonons stands for a supercell 12 Å wide. The electrons' smearing of 0.4 eV, with which the phonons were calculated, can hide a weak charge-density wave. For the sums over the Fermi surface, the phonons and their coupling were interpolated onto a much denser mesh.", "Spin–orbit coupling is left out, which may matter with Au.", "A transition temperature of zero means that none was found down to 0.1 K."], "structure": {"cell": {"a": 2.886, "c": 4.171}, "sites": [["Ag", "1a", 0, 0, 0], ["Au", "1d", 0.5, 0.5, 0.5]], "relaxed_in": "r²SCAN", "starting_structure": "a calculated one from the Alexandria database"}, "values": {"electron_phonon_coupling_lambda": 0.18, "lambda_by_the_element_that_moves": {"Ag": 0.08, "Au": 0.11}, "three_lowest_branches_share_of_lambda_percent": 63, "most_strongly_coupled_share_of_the_zone_that_gives_half_of_lambda_percent": 41, "superconducting_temperature_K": 0.0, "superconducting_temperature_at_other_mu_star_K": {"0.10": 0, "0.16": 0}, "superconducting_temperature_anisotropic_K": 0.0, "sommerfeld_coefficient_with_phonon_enhancement_mJ_per_K2_per_mol_of_formula_units": 1.4, "states_of_both_spins_at_fermi_level_per_eV_per_atom": 0.26, "plasma_energy_eV": 8.7, "root_mean_square_fermi_speed_1e6_m_per_s": 1.4, "coupling_weighted_logarithmic_mean_phonon_energy_meV": 9.8, "coupling_weighted_root_mean_square_phonon_energy_meV": 11, "lambda_times_mean_square_phonon_energy_meV2": 24, "phonon_energy_below_which_half_of_lambda_lies_meV": 9.8, "highest_phonon_energy_meV": 20}, "measured": ["Measured on Au0.5Ag0.5 (alloy, Fm-3m): plasma energy 9.02 eV (film, Drude term of a Drude plus two-critical-point model)."], "ground_state": {"method": "r²SCAN", "program": "dft", "energy_above_hull_meV_per_atom": 0, "magnetic_order": "none"}, "notes_on_the_results": {"notes": ["With an eighth of the points on the mesh for the Fermi surface, λ comes out within 1%. The full mesh's density of states is within 3% of the converged one. The phonons' own mesh wasn't refined."]}, "run_times": {"this_property": ["r²SCAN single point (2 atoms, 256 k-points): 5 s on 4 vCPUs (Intel Xeon).", "r²SCAN relaxation, 2 runs (2 atoms): 24 s (2,592 k-points, 3 steps) and 43 s (5,632 k-points, 4 steps) on 4 vCPUs (Intel Xeon).", "r²SCAN DFPT electron–phonon coupling with its ground state, Boltzmann resistivity and Eliashberg equations (2 atoms, 864 k-points, 32-point q-mesh, 23,328-point fine k- and q-mesh): 6.2 min on 16 vCPUs (Intel Xeon).", "Together these used 1.7 vCPU-hours."]}}